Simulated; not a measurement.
{"formula": "MgZnPbAs2", "space_group": "P3m1", "property": "orbital make-up of the electronic states", "method": {"name": "r²SCAN, with Löwdin's projections of the states", "program": "our DFT code", "known_error": "In our tests on 61 crystals, our DFT code and VASP agreed within 0.05 eV on a centre and 1 point on a share nine times in ten, but another choice of orbitals often changes a share by 10 to 60% of itself, and typically moves a centre by 0.1 eV, or by 0.3 for an early metal's d and 0.7 for a metal's p."}, "notes": ["Our DFT code projects the states on free atoms' orbitals, made orthogonal by Löwdin's method, and our own script averages over energy, so counts and shares are approximate.", "A shell's centre is the mean energy of the middle 80% of its filled states, over all its element's atoms, and its marks are the means around their 10% and 90% points. Its count includes its share of the bonds, so a formally empty shell has one too.", "In our tests against measurement (in arXiv:1505.05245 and arXiv:2007.11150), r²SCAN put the d states of Zn and Cd 1.6 to 3.2 eV too high.", "Energies are from the valence-band top, and states are counted down to −17 eV. A shell may have gaps between its marks, so its centre is a mean and needn't be a level. Weight in a distant band can pull a mark far out, and the centre too.", "The shares of the highest filled and the lowest empty state are means over any states that are degenerate with them. Those within 0.3 eV can differ, since a flatter band nearby can outweigh that state.", "The rest of the states lies in shells that aren't named, such as most elements' outer s, or in no orbital, as between the atoms. Most metals' empty p shells aren't projected on, so their neighbours' counts and shares take in part of that weight.", "These states are calculated without spin–orbit coupling, which would split Pb 6p, and could mix or swap the make-up of the band edges.", "The remaining notes are on the crystal's structure and ground state.", "Without spin–orbit coupling, the gap in r²SCAN of a compound of Pb, Bi or Po can be far wider than the real one, as it is in PbTe and Bi₂Te₃.", "With spin–orbit coupling a gap in r²SCAN is usually too narrow, so it needn't be nearer the real one than the gap without."], "structure": {"cell": {"a": 4.295, "c": 7.28}, "sites": [["Mg", "1a", 0, 0, 0], ["Zn", "1b", "1/3", "2/3", 0.2573], ["Pb", "1c", "2/3", "1/3", 0.6282], ["As", "1a", 0, 0, 0.3606], ["As", "1b", "1/3", "2/3", 0.8854]], "relaxed_in": "r²SCAN", "starting_structure": "a calculated one from the Open Quantum Materials Database"}, "values": {"filled_shells": {"Zn 3d": {"electrons_per_atom": 10.0, "centre_eV": -7.68, "lower_mark_eV": -7.8, "upper_mark_eV": -7.5}, "Pb 6s": {"electrons_per_atom": 1.9, "centre_eV": -8.19, "lower_mark_eV": -11.0, "upper_mark_eV": -2.4}, "Pb 6p": {"electrons_per_atom": 1.7, "centre_eV": null, "lower_mark_eV": null, "upper_mark_eV": -1.9}, "As 4s": {"electrons_per_atom": 1.8, "centre_eV": -11.16, "lower_mark_eV": -12.2, "upper_mark_eV": -6.7}, "As 4p": {"electrons_per_atom": 4.5, "centre_eV": -2.96, "lower_mark_eV": -6.1, "upper_mark_eV": -1.3}}, "shares_within_0.3_eV_of_the_valence_band_top_percent": {"As 4p": 70, "Pb 6s": 16, "Pb 6p": 6, "As 4s": 2, "Zn 3d": 1, "the rest": 5}, "shares_within_0.3_eV_of_the_conduction_band_bottom_percent": {"Pb 6p": 49, "As 4p": 8, "As 4s": 7, "the rest": 35}, "shares_of_the_highest_filled_state_percent": {"As 4p": 76, "Pb 6s": 18, "As 4s": 2, "Zn 3d": 1, "the rest": 4}, "shares_of_the_lowest_empty_state_percent": {"Pb 6p": 56, "As 4s": 10, "As 4p": 2, "the rest": 33}}, "ground_state": {"method": "r²SCAN", "program": "our DFT code", "energy_above_hull_meV_per_atom": 7, "magnetic_order": "none"}, "notes_on_the_results": {"notes": ["Part of Pb 6p lies far down, among the s bands, which pull its lower mark down to −11.5 eV, and can pull its centre too, which comes out at −4.53 eV, so neither is given as a value."]}, "run_times": {"this_property": ["Our DFT code, r²SCAN single point with density of states (5 atoms, 256 k-points, 1,800-point k-mesh for the density of states): 45 s on 4 vCPUs (Intel Xeon)."]}}